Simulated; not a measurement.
{"formula": "GaBi", "space_group": "P-1", "property": "relaxed structure and formation energy", "method": {"name": "r²SCAN+rVV10", "program": "our DFT code", "known_error": "On layered crystals in our tests, it missed measured formation enthalpies by 0.08 eV per atom and volumes by 1.9% on average. Its competing phases and elements may have used any of our builds. Put on one zero, their energies agreed within 0.13 meV per atom in nine of ten, but about one magnetic run in fifty ended in another state."}, "notes": ["DFT took every step of the relaxation. No distortion of lower symmetry was looked for, except any that an order of spins or orbitals brings, so the crystal may be unstable against one.", "The values with spin–orbit coupling rest on a further run, with no atom moved. All the others leave it out. In our tests on six compounds, our DFT code and VASP differed by 0.01 eV per atom on average in the coupling's effect on the formation energy.", "The hull is built from a list of measured and predicted phases of these elements, in the same method. Most of those were relaxed by a learned potential and then loosely by DFT, which in a few left the potential's cell as it was.", "Without spin–orbit coupling, which lowers free atoms of Tl, Pb, Bi and Po, the cohesive energy is too high.", "The states at the Fermi level are averaged over about 0.1 eV.", "The formation energy is relative to α-Ga and rhombohedral Bi."], "caution": "Some of these results are doubtful; see the notes after them.", "structure": {"cell": {"a": 3.476, "b": 4.819, "c": 6.88, "alpha": 84.41, "beta": 80.92, "gamma": 75.95}, "sites": [["Ga", "2i", 0.1372, 0.2222, 0.124], ["Bi", "2i", 0.2556, 0.2364, 0.7005]], "relaxed_in": "r²SCAN+rVV10", "before_relaxation": {"source": "a calculated one from the Alexandria database", "space_group": "P-1", "cell": {"a": 3.382, "b": 5.17, "c": 6.971, "alpha": 82.34, "beta": 76.51, "gamma": 71.79}, "sites": [["Ga", "2i", 0.09, 0.2248, 0.1216], ["Bi", "2i", 0.2917, 0.2346, 0.6735]]}}, "values": {"formation_energy_eV_per_atom": 0.165, "energy_above_hull_meV_per_atom": 165, "cohesive_energy_eV_per_atom": 2.62, "band_gap_eV": 0.0, "states_at_fermi_level_per_eV_per_atom": 0.35, "unenhanced_sommerfeld_coefficient_mJ_per_K2_per_mol_of_atoms": 0.83, "density_g_per_cm3": 8.4, "volume_Å3_per_atom": 27.54, "magnetic_order": "none", "formation_energy_with_spin_orbit_eV_per_atom": 0.184, "band_gap_with_spin_orbit_eV": 0.0, "states_at_fermi_level_with_spin_orbit_per_eV_per_atom": 0.41, "dimensions_of_bonding": 2, "is_polar": false, "nearest_neighbours_Å": {"Ga–Bi": 2.87}, "neighbours": {"Ga": "4 Bi at 2.87 to 2.97 Å and 3 Ga (1 at 3.06, 1 at 3.25 and 1 at 3.26 Å)", "Bi": "4 Ga at 2.87 to 2.97 Å"}, "shortest_distances_of_other_pairs_Å": {"Bi–Bi": 3.48}, "lowest_mixture_of_other_formulas": [{"formula": "Bi", "share_of_atoms": 0.5}, {"formula": "Ga", "share_of_atoms": 0.5}], "energy_above_that_mixture_meV_per_atom": 165, "lower_form_from_a_second_start": {"space_group": "C2/m", "cell": {"a": 7.603, "b": 4.433, "c": 7.123, "beta": 106.75}, "sites": [["Ga", "4i", 0.0874, 0, 0.3671], ["Bi", "4i", 0.3036, 0, 0.8004]]}}, "notes_on_the_results": {"notes": ["The strongest bonds, judged by their lengths, form layers, and the shortest contact between those is Bi–Bi at 3.68 Å.", "Started from a learned potential's guess instead, DFT relaxes the crystal into another form, with space group C2/m and 28.74 Å³ per atom, which is 87 meV per atom lower.", "Neighbours in that form: Ga has 1 Ga at 2.61 Å and 4 Bi (2 at 2.76, 1 at 2.87 and 1 at 3.05 Å). Bi has 4 Ga (2 at 2.76, 1 at 2.87 and 1 at 3.05 Å). The shortest Bi–Bi distance is 3.48 Å.", "In that form the strongest bonds, judged by their lengths, form layers, and the shortest contact between those is Bi–Bi at 3.48 Å.", "The other values and the later notes are of the crystal, and not of that form.", "Another structure of this formula, one from the Materials Project in space group F-43m, lies 161 meV per atom below the crystal. That structure has a formation energy of 0.004 eV per atom and 31.5 Å³ per atom, and is listed with 2 atoms in its primitive cell. On its own mesh of k-points, that structure's gap is zero in r²SCAN+rVV10.", "No moments survive from a start with parallel spins."]}, "run_times": {"relaxation_and_ground_state": ["The learned potential PET-MAD, first guess at the structure, which DFT may not use (4 atoms): 15 s on 4 vCPUs (Intel Xeon).", "Our DFT code, r²SCAN+rVV10 single point, 4 runs (4 atoms): from 13 s (352 k-points, light settings) to 19 s (96 k-points, spin-polarised) on 4 vCPUs (Intel Xeon), summing to 64 s.", "Our DFT code, r²SCAN+rVV10 single point, 2 runs (4 atoms, spin-polarised, light settings): 10 s (320 k-points) and 11 s (352 k-points) on 16 vCPUs (Intel Xeon).", "Our DFT code, r²SCAN+rVV10 relaxation, 8 runs (4 atoms): from 4 s (144 k-points, 5 steps) to 1.9 min (2,200 k-points, 15 steps) on 16 vCPUs, summing to 4.0 min.", "Our DFT code, r²SCAN+rVV10 single point with band energies (4 atoms, 440 k-points, bands at 1,037 k-points): 17 s on 16 vCPUs (Intel Xeon).", "Our DFT code, r²SCAN+rVV10 single point with density of states (4 atoms, 1,309 k-points): 29 s on 16 vCPUs (Intel Xeon).", "Our DFT code, r²SCAN+rVV10+SOC single point with density of states (4 atoms, 1,309 k-points): 23 s on 16 vCPUs (AMD EPYC).", "Together these used 93 vCPU-minutes."]}}